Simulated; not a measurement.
{"formula": "SrVSeO6", "space_group": "P-31c", "property": "magnetic ground state among collinear orders", "method": {"name": "r²SCAN", "program": "dft", "known_error": "On insulators without a U in our tests, it told rightly whether a magnet has a net moment or is an antiferromagnet in 124 of 135, missed measured ordered moments by 0.4 μB on average, and gave an order to 9 of 22 that really have none. Its competing phases and elements may have used any of our builds. Put on one zero, their energies agreed within 0.13 meV per atom in nine of ten, but about one magnetic run in fifty ended in another state."}, "notes": ["The moments are spins alone, and a site's is that within a sphere whose radius is about 0.4 of its atom's shortest bond."], "caution": "Some of these results are doubtful; see the notes after them.", "values": {"magnetic_order": "antiferromagnetic", "kind_of_order_is_decided_in_this_method": true, "net_moment_μB_per_formula_unit": 0.0, "site_moments_μB": {"V": [0.71, -0.71]}, "list_of_orders": [{"order": "the ground state's order (spins opposed in 2/3 of the V–V pairs at 4.99 Å and 1/3 at 6.07 Å)", "energy_meV_per_magnetic_atom": -18.0}, {"order": "spins opposed in 2/3 of the V–V pairs at 4.99 Å and half at 6.07 Å", "energy_meV_per_magnetic_atom": -18.0}, {"order": "spins opposed in 2/3 of the V–V pairs at 4.99 Å and 2/3 at 6.07 Å", "energy_meV_per_magnetic_atom": -17.9}, {"order": "parallel spins", "energy_meV_per_magnetic_atom": 0}]}, "structure": {"cell": {"a": 4.994, "c": 10.672}, "sites": [["Sr", "2b", 0, 0, 0], ["V", "2c", "1/3", "2/3", 0.25], ["Se", "2d", "2/3", "1/3", 0.25], ["O", "12i", 0.0154, 0.3994, 0.6518]], "relaxed_in": "r²SCAN", "starting_structure": "a calculated one from the Alexandria database"}, "ground_state": {"method": "r²SCAN", "program": "dft", "energy_above_hull_meV_per_atom": 147}, "notes_on_the_results": {"notes": ["By their coarse meshes of k-points, the list's energies can be several meV off.", "Spins are opposed in 2/3 of the V–V pairs at 4.99 Å and in 1/3 at 6.07 Å. The spins form (100) layers 1.4 to 2.9 Å apart, two up and two down.", "This is the lowest state found from seven collinear starts. The list's distances and energies, per V, are from rougher runs with fewer k-points, on the structure relaxed from parallel spins. With the two compared states relaxed and with the full k-points, this state lies 19.2 meV per V below parallel spins. The list leaves out further states, from 0.0 up.", "Without a U, the gap in r²SCAN of a compound with moments on an open d shell can be several times too narrow."]}}